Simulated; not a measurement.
{"formula": "Cd2OTe", "space_group": "I-42d", "property": "Seebeck coefficient against doping and temperature", "of": {"carriers": "electrons"}, "method": {"name": "Boltzmann equation at a constant relaxation time, on HSE06's bands with spin–orbit coupling, as our own script fitted them to its levels and r²SCAN's", "program": "The DFT code and BoltzTraP2 26.3.1", "known_error": "In our tests on five undoped semimetals at 300 K, it had the wrong sign in two, and missed the measured coefficients by 8 to 79 μV/K, while it gave another, Fe₂VAl, a false gap of about 1 eV. In later tests with the DFT code on ScAs and WSi₂, whose bands overlap by over 1 eV, it had the right signs, and missed their small coefficients by up to 7 μV/K. In our tests on 16 doped crystals with gaps under 1 eV in r²SCAN, it missed 66 measured coefficients by 20 μV/K in the median, and nine in ten by under 70."}, "notes": ["BoltzTraP2 interpolated the bands from 123 k-points that symmetry leaves distinct, and misses further points near the edges by about 1 meV.", "The undoped values hang on the gap, and the coefficient above all on the assumption that electrons and holes have the same relaxation time. At 300 K they hold only for a perfect crystal, since a real one's defects can outnumber so few carriers.", "Each mass is that of one parabolic band with as many electrons and the same conductivity or Seebeck coefficient. Those are of the electrons alone, and count the undoped crystal's own among them.", "The values without an axis are for grains of all orientations side by side.", "While one sign of carrier conducts, the coefficient depends on how the relaxation time changes with energy, and not on its length. The second set of values has scattering in proportion to the density of states, which in doped crystals missed measurements by more, nearly always falling short, and sometimes had the wrong sign.", "The highest power factor is sought among the dopings of 10¹⁷ to 10²¹ per cm³ that give the coefficient the carriers' own sign, and leave the Fermi level within 0.5 eV of the gap.", "Doping only moves the Fermi level in the static crystal's bands, which is crude at 10²¹ per cm³. Phonon drag and polarons are left out, and whether the crystal can be so doped or so heated isn't calculated.", "The remaining notes are on the crystal's structure and ground state.", "The gap of an oxide of Zn, Cd, In or tetravalent Sn in r²SCAN is often half the real one."], "caution": "Some of these results are doubtful; see the notes after them.", "values": {"net_doping_per_cm3": [1e+18, 1e+19, 1e+20, 1e+21], "seebeck_coefficient_microvolt_per_K": {"300 K": [-190, -61, null, null], "600 K": [-252, -115, null, null], "900 K": [-183, -151, null, null]}, "seebeck_coefficient_with_scattering_by_density_of_states_microvolt_per_K": {"300 K": [-140, -29, null, null], "600 K": [-204, -64, null, null], "900 K": [-159, -94, null, null]}, "seebeck_coefficient_by_axis_microvolt_per_K": {"a": {"300 K": [-192, -62, null, null], "600 K": [-257, -118, null, null], "900 K": [-194, -155, null, null]}, "c": {"300 K": [-188, -59, null, null], "600 K": [-244, -112, null, null], "900 K": [-165, -144, null, null]}}, "conductivity_over_relaxation_time_1e18_per_ohm_m_s": {"300 K": [0.29, 2.5, null, null], "600 K": [0.32, 2.3, null, null], "900 K": [1.0, 2.4, null, null]}, "conductivity_over_relaxation_time_by_axis_1e18_per_ohm_m_s": {"a": {"300 K": [0.26, 2.3, null, null], "600 K": [0.29, 2.2, null, null], "900 K": [0.91, 2.2, null, null]}, "c": {"300 K": [0.36, 2.9, null, null], "600 K": [0.39, 2.7, null, null], "900 K": [1.2, 2.7, null, null]}}, "undoped_seebeck_coefficient_microvolt_per_K": {"300 K": -568, "600 K": -265, "900 K": -180}, "undoped_seebeck_coefficient_with_scattering_by_density_of_states_microvolt_per_K": {"300 K": -614, "600 K": -270, "900 K": -168}, "undoped_seebeck_coefficient_by_axis_microvolt_per_K": {"a": {"300 K": -587, "600 K": -280, "900 K": -194}, "c": {"300 K": -542, "600 K": -243, "900 K": -160}}, "undoped_conductivity_over_relaxation_time_1e18_per_ohm_m_s": {"300 K": 0.001, "600 K": 0.15, "900 K": 0.9}, "undoped_conductivity_over_relaxation_time_by_axis_1e18_per_ohm_m_s": {"a": {"300 K": 0.00088, "600 K": 0.13, "900 K": 0.82}, "c": {"300 K": 0.0013, "600 K": 0.18, "900 K": 1.1}}, "undoped_carriers_of_each_sign_per_cm3": {"300 K": 3100000000000000.0, "600 K": 5.3e+17, "900 K": 3.6e+18}, "fermi_level_above_the_conduction_band_bottom_eV": {"300 K": [0.02, 0.17, null, null], "600 K": [-0.02, 0.15, null, null], "900 K": [0.02, 0.13, null, null]}, "conductivity_mass_in_electron_masses": {"300 K": [0.096, 0.11, null, null], "600 K": [0.11, 0.12, null, null], "900 K": [0.12, 0.13, null, null]}, "seebeck_mass_in_electron_masses": {"300 K": [0.088, 0.096, null, null], "600 K": [0.093, 0.1, null, null], "900 K": [0.1, 0.1, null, null]}, "highest_power_factor_over_relaxation_time_1e10_W_per_m_K2_s": {"300 K": 1.2, "600 K": 3.2, "900 K": 5.6}, "doping_at_that_power_factor_per_cm3": {"300 K": 2e+18, "600 K": 7e+18, "900 K": 2e+19}, "seebeck_coefficient_at_that_power_factor_microvolt_per_K": {"300 K": -135, "600 K": -133, "900 K": -119}, "gap_of_these_bands_eV": 0.41}, "structure": {"cell": {"a": 5.796, "c": 11.328}, "sites": [["Cd", "8d", 0.1557, 0.25, 0.125], ["O", "4a", 0, 0, 0], ["Te", "4b", 0, 0, 0.5]], "relaxed_in": "r²SCAN", "starting_structure": "a calculated one from the Alexandria database"}, "ground_state": {"method": "r²SCAN", "program": "dft", "energy_above_hull_meV_per_atom": 125, "magnetic_order": "none"}, "notes_on_the_results": {"notes": ["The bands are r²SCAN's, corrected by a fit to HSE06's own levels at 37 k-points. Near the edges the fit misses a point that is left out of it by about 4 meV, on average.", "The bands have a gap of 0.41 eV, against a gap of 0.03 eV in r²SCAN with spin–orbit coupling. HSE06 was made self-consistent on a thin k-mesh, which can widen a narrow gap by about 0.05 eV.", "Within 0.3 eV of their bottom, the conduction bands have minima at Γ (one valley).", "The undoped crystal's own electrons and holes change the coefficient by 10 μV/K or more up to 10¹⁸ per cm³ at 600 K and up to 10¹⁸ at 900 K, and the second set's often at heavier doping and lower temperature too. Those values hang on the gap, and on giving electrons and holes the same relaxation time.", "A null Seebeck coefficient at one doping is where the Fermi level would lie over 0.5 eV beyond the gap, which wasn't calculated.", "The remaining notes are on the crystal's structure and ground state.", "Spin–orbit coupling takes the ground state's density of states at the Fermi level from 0.00 to 0.05 per eV per atom."]}, "run_times": {"this_property": ["r²SCAN+SOC single point with band energies, 8 runs (8 atoms, 245 k-points): from 9 s (bands at 5 k-points) to 30 s (bands at 86 k-points) on 16 vCPUs (AMD EPYC), summing to 2.1 min.", "Gaussian-process model of a hybrid's correction to the bands, 3 runs: 1 s each on 4 vCPUs (Intel Xeon), summing to 3 s.", "HSE06+SOC single point with band energies, 2 runs (8 atoms, 16 k-points, light settings): 1.7 min (bands at 14 k-points) and 1.8 min (bands at 18 k-points) on 16 vCPUs (AMD EPYC).", "BoltzTraP2, band interpolation and Boltzmann transport (8 atoms, 8 bands, 123 irreducible k-points): 6 s on 4 vCPUs (Intel Xeon).", "BoltzTraP2, band interpolation and search for valleys (8 atoms, 8 bands, 123 irreducible k-points): 6 s on 4 vCPUs (Intel Xeon).", "Together these used 91 vCPU-minutes."]}}